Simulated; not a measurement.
{"formula": "NiGe", "space_group": "Pnma", "property": "Seebeck coefficient against doping and temperature", "of": {"carriers": "electrons"}, "method": {"name": "Boltzmann equation at a constant relaxation time, on r²SCAN's bands with spin–orbit coupling", "program": "The DFT code and BoltzTraP2 26.3.1", "known_error": "In our tests on six undoped semimetals at 300 K, it had the wrong sign in four, and missed the measured coefficients by 9 to 177 μV/K. In later tests with the DFT code on ScAs and WSi₂, whose bands overlap by over 1 eV, it had the right signs, and missed their small coefficients by up to 7 μV/K. Our only test on a doped crystal whose bands overlap by over 0.1 eV in r²SCAN was Cu₃SbSe₄, which is really a semiconductor, and there it missed measured coefficients by up to 340 μV/K."}, "notes": ["Each mass is that of one parabolic band with as many electrons and the same conductivity or Seebeck coefficient. Those are of the electrons alone, and count the undoped crystal's own among them.", "The values without an axis are for grains of all orientations side by side.", "While one sign of carrier conducts, the coefficient depends on how the relaxation time changes with energy, and not on its length. The second set of values has scattering in proportion to the density of states, which in doped crystals missed measurements by more, nearly always falling short, and sometimes had the wrong sign. Among undoped semimetals it had the measured sign in CoSi, NbP, NbAs, TaAs and ScAs, but on r²SCAN's bands not in Fe₂VAl.", "Doping only moves the Fermi level in the static crystal's bands, which is crude at 10²¹ per cm³. Phonon drag and polarons are left out, and whether the crystal can be so doped or so heated isn't calculated."], "caution": "Some of these results are doubtful; see the notes after them.", "structure": {"cell": {"a": 5.317, "b": 3.443, "c": 5.807}, "sites": [["Ni", "4c", 0.0049, 0.25, 0.1924], ["Ge", "4c", 0.1906, 0.25, 0.5857]], "relaxed_in": "r²SCAN", "starting_structure": "a measured one from the Crystallography Open Database"}, "values": {"seebeck_coefficient_microvolt_per_K": null}, "ground_state": {"method": "r²SCAN", "program": "dft", "energy_above_hull_meV_per_atom": 0, "magnetic_order": "none"}, "notes_on_the_results": {"notes": ["The interpolation misses further points by about 15 meV, which is more than our check allows. So the figures are only a guide, and aren't counted as this crystal's values.", "The undoped crystal's own electrons and holes change the coefficient by 10 μV/K or more up to 10²¹ per cm³ at 300 K, up to 10²¹ at 600 K and up to 10²¹ at 900 K, and the second set's often at heavier doping and lower temperature too. Those values hang on the overlap, and on giving electrons and holes the same relaxation time.", "The bands have an overlap of 1.99 eV, against an overlap of 2.01 eV without spin–orbit coupling. A narrow gap or an overlap can change much with the method, and these results with it.", "Within 0.3 eV of their bottom, the conduction bands have minima at a point near k = (0.01, 0.39, 0.18) (4 valleys). Here k is in the reciprocal axes of the conventional cell. Valleys with a barrier of under 15 meV between them count as one.", "BoltzTraP2 interpolated the bands from 739 k-points that symmetry leaves distinct, and misses further points in and around the overlap by about 15 meV.", "If the real crystal has a gap, even HSE06 may leave it too narrow or closed, since the structure was relaxed without one, which can move the bonds that set it.", "The undoped values hang on the overlap, and the coefficient above all on the assumption that electrons and holes have the same relaxation time.", "The highest power factor is sought among the dopings of 10¹⁷ to 10²¹ per cm³ that give the coefficient the carriers' own sign, and leave the Fermi level within 0.5 eV of the overlap. At 300, 600 and 900 K it is still rising at one of those limits. At 300, 600 and 900 K its coefficient is under 100 μV/K in size, so the carriers' own conduction of heat would leave a poor thermoelectric."]}, "run_times": {"this_property": ["r²SCAN+SOC single point with band energies, 5 runs (8 atoms, 480 k-points): from 15 s (bands at 141 k-points) to 34 s (bands at 257 k-points) on 16 vCPUs (AMD EPYC), summing to 1.9 min.", "BoltzTraP2, band interpolation and Boltzmann transport (8 atoms, 12 bands, 739 irreducible k-points): 41 s on 4 vCPUs (Intel Xeon).", "BoltzTraP2, band interpolation and search for valleys (8 atoms, 12 bands, 739 irreducible k-points): 32 s on 4 vCPUs (Intel Xeon).", "Together these used 36 vCPU-minutes."]}}